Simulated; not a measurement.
{"formula": "Zr2CBi", "space_group": "P6_3/mmc", "property": "orbital make-up of the electronic states", "method": {"name": "r²SCAN, with Löwdin's projections of the states", "program": "our DFT code", "known_error": "In our tests on 61 crystals, our DFT code and VASP agreed within 0.05 eV on a centre and 1 point on a share nine times in ten, but another choice of orbitals often changes a share by 10 to 60% of itself, and typically moves a centre by 0.1 eV, or by 0.3 for an early metal's d and 0.7 for a metal's p."}, "notes": ["Our DFT code projects the states on free atoms' orbitals, made orthogonal by Löwdin's method, and our own script averages over energy, so counts and shares are approximate.", "A shell's centre is the mean energy of the middle 80% of its filled states, over all its element's atoms, and its marks are the means around their 10% and 90% points. Its count includes its share of the bonds, so a formally empty shell has one too.", "Energies are from the Fermi level, and states are counted down to −17 eV. A shell may have gaps between its marks, so its centre is a mean and needn't be a level. Weight in a distant band can pull a mark far out, and the centre too.", "Densities of states are of both spins, and are converged to about 5%, except beside narrow peaks and in dips. Those at the Fermi level are averaged over about 0.1 eV, so beside a steep edge they take in its tail.", "The rest of the states lies in shells that aren't named, such as most elements' outer s, or in no orbital, as between the atoms. Most metals' empty p shells aren't projected on, so their neighbours' counts and shares take in part of that weight.", "These states are calculated without spin–orbit coupling, which would split Bi 6p."], "structure": {"cell": {"a": 3.478, "c": 14.372}, "sites": [["Zr", "4f", "1/3", "2/3", 0.5831], ["C", "2a", 0, 0, 0], ["Bi", "2c", "1/3", "2/3", 0.25]], "relaxed_in": "r²SCAN", "starting_structure": "a calculated one, made by putting other elements into a structure from the Materials Project or the Crystallography Open Database and relaxing it with the learned potential PET-OMat"}, "values": {"filled_shells": {"Zr 4d": {"electrons_per_atom": 3.0, "centre_eV": null, "lower_mark_eV": null, "upper_mark_eV": -0.5}, "C 2p": {"electrons_per_atom": 3.3, "centre_eV": -3.47, "lower_mark_eV": -4.8, "upper_mark_eV": -2.7}, "Bi 6s": {"electrons_per_atom": 1.7, "centre_eV": -11.6, "lower_mark_eV": -13.1, "upper_mark_eV": -8.0}, "Bi 6p": {"electrons_per_atom": 3.5, "centre_eV": -3.41, "lower_mark_eV": -5.9, "upper_mark_eV": -0.9}}, "states_at_the_fermi_level_per_eV_per_atom": 0.45, "mean_states_per_eV_per_atom_in_ranges_from_the_fermi_level": {"−1.5 to 0 eV": 0.37, "−0.3 to 0 eV": 0.42, "0 to 0.3 eV": 0.51, "0 to 1.5 eV": 0.52}, "shares_at_the_fermi_level_percent": {"Zr 4d": 63, "Bi 6p": 29, "C 2p": 4, "Bi 6s": 1, "the rest": 3}, "states_at_the_fermi_level_per_eV_per_atom_of_its_element": {"Zr 4d": 0.57, "C 2p": 0.066, "Bi 6s": 0.017, "Bi 6p": 0.52}}, "ground_state": {"method": "r²SCAN", "program": "our DFT code", "energy_above_hull_meV_per_atom": 1, "magnetic_order": "none"}, "notes_on_the_results": {"notes": ["Part of Zr 4d lies far down, among the s bands, which pull its lower mark down to −7.9 eV, and can pull its centre too, which comes out at −2.83 eV, so neither is given as a value.", "Within 1.5 eV of the Fermi level the density of states, per eV and atom and averaged over about 0.1 eV, is highest (0.63) at +1.40 eV. Within 1.5 eV of the Fermi level it is lowest (0.24) at −1.25 eV."]}, "run_times": {"this_property": ["Our DFT code, r²SCAN single point with density of states (8 atoms, 432 k-points, 2,420-point k-mesh for the density of states): 31 s on 4 vCPUs (AMD EPYC)."]}}